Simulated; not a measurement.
{"formula": "VCo3", "space_group": "P6_3/mmc", "property": "a calculation that gave no result", "of": "relaxed structure and ground state", "method": {"name": "MS2", "program": "VASP 6.6.1", "in_general": "The crystal is relaxed with density functional theory in VASP, a plane-wave PAW code, using MS2, a meta-GGA functional, with spin. DFT starts from a learned potential's guess (PET-MAD or PET-OMat) where that lies near the starting structure, and from the starting structure too where the guess goes far. A few collinear magnetic orders are tried wherever a moment survives, and the relaxation keeps the starting symmetry unless such an order lowers it. All this is at 0 K, for perfectly ordered crystals, without zero-point energy, spin–orbit coupling, a Hubbard U or long-range dispersion forces. VASP gives the energies, forces and stresses, and our own optimiser moves the atoms and the cell, with the stress corrected for the finite cutoff. In our tests, runs on one structure settled in states up to 0.17 eV per atom apart, and volumes were up to 8% too small."}, "notes": ["Its times may leave out other runs that it had begun."], "structure": {"relaxed_in": null, "starting_structure": "a calculated one from the Materials Project", "before_relaxation": {"space_group": "P6_3/mmc", "cell": {"a": 4.924, "c": 12.012}, "sites": [["V", "2b", 0, 0, 0.25], ["V", "4f", "1/3", "2/3", 0.089], ["Co", "6h", 0.5047, 0.0094, 0.25], ["Co", "12k", 0.1662, 0.3324, 0.5825]]}}, "notes_on_the_results": {"notes": ["It was stopped before it finished."]}, "run_times": {"this_calculation": ["VASP, MS2 single point (24 atoms, 32 k-points, spin-polarised, light settings): 68 min on 4 vCPUs (AMD EPYC).", "The learned potential PET-OMat, finite-difference Hessian to precondition DFT's relaxation (24 atoms): 10 s on 4 vCPUs (AMD EPYC).", "VASP, MS2 relaxation, unfinished (24 atoms, 108 k-points, spin-polarised): 6.0 h on 16 vCPUs (Intel Xeon).", "Together these used 101 vCPU-hours."]}}